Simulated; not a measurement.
{"formula": "KNpCl6", "space_group": "R-3", "property": "band gap", "method": {"name": "HSE06, without phonons or spin–orbit coupling", "program": "dft", "known_error": "We have no test on such magnets, and in our tests on four magnetic dioxides of actinides HSE06 missed the measured gap by 0.3 eV on average."}, "notes": ["Whether the gap is direct is judged in the zone of the magnetic cell, which is twice as large as the crystal's primitive cell and folds its bands.", "Spin–orbit coupling, which is left out, splits a partly filled f shell, and may change this gap markedly.", "The remaining notes are on the crystal's structure and ground state.", "A partly filled 5f shell has several states in r²SCAN, and a calculation can end in one that is up to 0.1 eV per atom above the lowest, with another gap and another ranking of the magnetic orders.", "The ground state's moments on neptunium are the spins alone, without the orbital moments that spin–orbit coupling brings. The real moments on neptunium, and their order, may be quite different, or they may vanish.", "r²SCAN puts the filled 5f levels of neptunium too high and the empty ones too low, so the real gap may be much wider than r²SCAN's, as it was by 1.5 to 2 eV in our tests of three dioxides.", "r²SCAN+rVV10 can choose the wrong magnetic order, or give one to a crystal that really has none."], "caution": "The crystal's structure or ground state is in some doubt; see the notes after the results.", "values": {"band_gap_eV": 2.65, "gap_type": "direct", "least_direct_gap_eV": 2.65, "band_gap_with_spin_orbit_eV": null}, "structure": {"cell": {"a": 9.496, "c": 8.677}, "sites": [["K", "3a", 0, 0, 0], ["Np", "3b", 0, 0, 0.5], ["Cl", "18f", 0.0586, 0.2366, 0.6719]], "relaxed_in": "r²SCAN+rVV10", "starting_structure": "a calculated one, made by putting other elements into a structure from the Materials Project or the Crystallography Open Database and relaxing it with the learned potential PET-OMat"}, "ground_state": {"method": "r²SCAN+rVV10", "program": "dft", "energy_above_hull_meV_per_atom": 9, "band_gap_eV": 1.07, "band_gap_with_spin_orbit_eV": 0.93, "magnetic_order": "antiferromagnetic", "kind_of_order_is_decided_in_this_method": false}, "notes_on_the_results": {"notes": ["HSE06 with spin–orbit coupling isn't set up here for magnets. The change that the coupling makes in r²SCAN+rVV10 would leave a gap of 2.51 eV, but what it does to this partly filled shell there needn't hold in HSE06.", "The remaining notes are on the crystal's structure and ground state.", "The crystal's strongest bonds, judged by their lengths, formed chains before its relaxation, and now form a three-dimensional network.", "The magnetic order is undecided, since the lowest states are too close to rank with confidence.", "The gap depends on the order: in r²SCAN+rVV10 and on the same k-points, another state, with a net moment of 2.0 μB per formula unit, has a gap that is 0.16 eV narrower.", "In its magnetic order, a distortion strains the crystal by up to 1.0% and shifts atoms by up to 0.04 Å, which is averaged out in the structure that is given."]}, "run_times": {"this_property": ["HSE06 single point with band energies, 2 runs (16 atoms, 18 k-points, bands at 6 k-points, spin-polarised): 16 to 17 min each on 16 vCPUs (AMD EPYC).", "PBEsol+U single point, 2 runs (16 atoms, 9 k-points, spin-polarised): 14 s to 3.1 min each on 4 vCPUs (AMD EPYC).", "PBEsol+U search for the lowest filling of the orbitals (16 atoms, 9 k-points, spin-polarised, light settings): 4.7 min on 4 vCPUs (AMD EPYC).", "Together these used 9.5 vCPU-hours."]}}